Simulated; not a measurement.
{"material": "amorphous SiO₂/largely crystalline HfO₂ with an oxide layer of 50% Ba and 50% Th", "family": "dipole layers between amorphous silica and largely crystalline hafnia", "design": {"dopant": "Ba", "codopant": "Th", "share": 50}, "added_cations_1e14_per_cm2": {"Ba": 3.63, "Th": 3.63}, "method": "Learned potentials made this structure. NEP89 quenched the two films, and PET-MAD relaxed them, and then, with every mass set to 25 u, melted the middle of the stack at 5000 K, held it at 3200 K for 4.5 ps, cooled it to 1400 K in 9 ps and then to 100 K, and relaxed it. r²SCAN at 500 eV (PAW, Γ point, dipole correction) then relaxed it for up to 12 steps, towards 0.12 eV/Å. Atoms tagged 0 stayed where the potentials put them, and those tagged 2 moved as one body. The undoped stacks' and crystalline oxides' values were calculated beforehand in the DFT code, with the same PAW files. A threshold shift is the vacuum step of a blank, which is the same stack with a layer of HfO₂, less this stack's.", "check_against_measurements": "This method missed its check: for six elements, differences between mean shifts were 0.32 V off, where 0.25 was allowed and predicting no change gives 0.44. That supports a large change's direction, and not its size. The other quantities are unchecked. No measured shift was compared for Ba. No measured shift was compared for Th.", "limits": "There is no silicon channel, gate metal or fixed charge, and the layer was put at the interface by hand. The potentials have no explicit long-range electrostatics. PET-MAD's energies favour large dipoles more than r²SCAN's do, so it probably exaggerates differences between layers. The slab's free faces can set its gap. The melt's height is fixed by an assumed volume for each oxide, which the added thickness mostly repeats.", "note": "This is one small glass. Its step scatters from glass to glass by 0.6 to 1.2 V, depending on the layer, so only the mean of many is a prediction. A state's shares are as the DFT code divides it among the atoms, and another division would give other shares.", "zero_of_the_shifts": "The blank only adds HfO₂ to HfO₂, which should shift nothing, yet its vacuum step lies 0.26 ± 0.05 V from that of the stack with no layer, for an unknown cause. So the zero of these shifts is unsure by about that much, and those from the blank were mostly more negative than the measured ones.", "threshold_shift_of_all_cells_V": {"mean": -1.018, "standard_error": 0.074, "cells": 128, "mean_from_the_stack_with_no_layer": -0.753}, "r2SCAN": {"vacuum_step_hafnia_less_silica_eV": -1.163, "slab_gap_eV": 4.002, "highest_filled_state_shares": {"O": 0.92, "Si": 0.04, "Hf": 0.0, "Ba": 0.04, "Th": 0.0}, "lowest_empty_state_shares": {"O": 0.45, "Si": 0.02, "Hf": 0.34, "Ba": 0.01, "Th": 0.17}, "threshold_shift_V": 0.615, "largest_force_left_eV_per_angstrom": 0.361, "dopants": {"Ba": {"effective_coordination_number": 6.1, "oxygen_bond_angstrom": 2.741, "share_of_its_oxygens_on_Si": 0.57, "share_of_its_oxygens_on_Hf": 0.52}, "Th": {"effective_coordination_number": 5.18, "oxygen_bond_angstrom": 2.31, "share_of_its_oxygens_on_Si": 0.8, "share_of_its_oxygens_on_Hf": 0.3}}, "Si_O_Si_bridges": 37, "oxygens_on_one_Si": 22, "O_O_bonds": 0}, "structure_from_the_learned_potentials": {"cell_angstrom": [10.5, 10.5, 30.0], "elements": "O O Si Si O O O O O Si O O O Si Si Si O O Si O Si O O Si O Si O Si O O O O O O O Si Si O Si O Si Si Si O O O Si Si O Si O O O O Si O O Si O O O O O O Si O O O O O Si O Hf O O O O Hf Hf Hf O O O O O Hf O Hf O Hf O O O O Hf Hf O O Hf O O O Hf Hf Hf O O O O Hf O O Hf O O Hf Hf O O O O O O O O Hf O Hf O O O O Hf O O O Hf Hf O Hf O O Hf O O O O O Ba O O Ba O O Th O Th Th Ba Ba O O O Th", "tags": "01011100010100111110101100111011011000000010000101000001101110110101001122121222111121212111222212121112122211222112112212211112111212212221121211111111111111111111", "positions_angstrom": [[4.548, 9.423, 6.502], [9.894, 3.569, 9.559], [1.286, 8.733, 9.111], [0.434, 2.358, 9.977], [7.43, 7.895, 13.096], [3.833, 1.504, 11.255], [8.358, 1.677, 8.672], [8.595, 7.397, 7.965], [8.01, 4.345, 7.777], [5.304, 7.028, 10.07], [7.079, 8.586, 6.012], [10.113, 1.306, 10.898], [4.397, 6.359, 8.889], [4.321, 5.8, 7.392], [4.388, 8.725, 12.48], [4.784, 1.204, 15.283], [8.748, 9.611, 9.566], [4.09, 4.006, 10.462], [4.963, 4.593, 11.682], [0.946, 1.65, 8.654], [8.176, 8.081, 9.384], [2.76, 8.645, 8.423], [6.308, 1.283, 10.077], [0.474, 8.195, 14.236], [8.089, 6.135, 5.786], [7.242, 4.876, 6.433], [5.576, 9.826, 12.486], [3.427, 2.548, 10.106], [6.066, 3.593, 12.26], [6.336, 0.711, 5.53], [4.382, 7.886, 11.072], [5.857, 5.83, 11.049], [6.229, 2.314, 7.569], [4.545, 7.759, 13.845], [2.271, 4.531, 15.192], [0.662, 1.818, 7.043], [0.393, 9.435, 6.436], [3.767, 2.085, 8.504], [6.037, 2.273, 5.972], [2.039, 2.406, 6.467], [8.977, 3.139, 8.241], [6.831, 1.205, 8.57], [9.845, 10.202, 10.647], [0.237, 0.528, 6.137], [6.647, 10.227, 7.949], [4.456, 2.57, 5.831], [3.451, 2.866, 7.086], [8.728, 8.208, 12.255], [1.895, 8.942, 5.994], [1.231, 3.374, 14.672], [9.952, 2.892, 6.958], [6.951, 3.549, 5.46], [3.434, 4.455, 7.369], [9.718, 8.455, 5.843], [8.378, 7.651, 6.378], [1.833, 2.986, 10.46], [8.524, 4.644, 13.08], [3.227, 8.516, 6.849], [10.369, 7.971, 15.692], [6.149, 0.268, 15.389], [2.986, 9.464, 12.526], [3.613, 6.975, 6.522], [9.038, 9.795, 12.022], [6.549, 7.885, 9.485], [6.135, 9.835, 6.452], [8.683, 7.393, 10.809], [0.512, 7.299, 9.288], [4.248, 5.222, 13.028], [0.296, 9.447, 8.049], [5.799, 5.492, 6.826], [8.692, 3.9, 14.521], [0.877, 9.637, 10.463], [1.581, 10.43, 23.01], [5.416, 8.684, 22.531], [8.419, 3.207, 17.342], [0.213, 10.434, 24.483], [6.363, 7.124, 15.748], [9.418, 1.679, 24.11], [1.58, 6.93, 23.009], [9.418, 8.678, 24.113], [9.032, 5.459, 19.523], [6.734, 10.331, 20.857], [1.428, 10.302, 20.921], [1.622, 1.995, 15.434], [5.461, 6.933, 24.489], [5.293, 5.096, 20.248], [8.273, 10.429, 24.538], [5.542, 1.77, 20.412], [2.693, 1.68, 22.726], [10.449, 8.748, 20.396], [9.686, 3.1, 20.026], [3.392, 6.855, 16.439], [0.214, 6.932, 24.484], [8.273, 3.43, 24.537], [4.166, 8.678, 24.114], [6.83, 6.93, 23.015], [8.791, 8.418, 19.386], [0.166, 5.186, 22.526], [0.502, 1.714, 20.389], [7.941, 1.68, 22.727], [3.595, 0.098, 15.321], [1.409, 3.018, 13.111], [7.976, 3.751, 19.172], [1.581, 3.43, 23.009], [5.38, 8.693, 20.368], [8.272, 6.929, 24.54], [5.462, 10.432, 24.488], [7.942, 5.181, 22.726], [4.308, 0.205, 20.146], [2.678, 10.093, 19.239], [7.944, 8.679, 22.727], [5.462, 3.432, 24.489], [4.165, 5.179, 24.115], [1.1, 8.7, 18.764], [6.196, 6.931, 20.836], [4.166, 1.678, 24.116], [7.272, 1.823, 16.571], [1.215, 5.595, 18.504], [0.166, 8.684, 22.526], [5.415, 5.184, 22.532], [3.498, 8.23, 19.941], [0.213, 3.431, 24.482], [3.02, 3.431, 24.537], [6.162, 9.018, 18.486], [4.542, 1.872, 13.825], [7.861, 10.191, 19.054], [6.857, 1.677, 18.844], [6.83, 10.429, 23.016], [9.583, 0.255, 19.998], [6.761, 3.458, 20.912], [4.35, 3.217, 19.948], [3.021, 10.429, 24.538], [2.572, 7.106, 18.384], [0.166, 1.685, 22.524], [2.694, 8.68, 22.723], [1.51, 3.471, 20.881], [9.417, 5.18, 24.111], [6.829, 3.43, 23.015], [5.414, 1.685, 22.531], [0.316, 5.096, 20.255], [10.229, 3.87, 15.03], [3.02, 6.93, 24.536], [3.173, 6.19, 14.558], [2.693, 5.18, 22.725], [6.455, 4.965, 18.707], [5.15, 2.27, 16.458], [7.831, 4.975, 15.415], [3.276, 9.192, 17.561], [8.62, 6.7, 17.262], [1.675, 1.31, 18.748], [3.823, 5.786, 19.133], [0.424, 5.724, 11.153], [0.803, 9.784, 14.068], [10.025, 7.611, 12.996], [6.194, 1.368, 12.248], [0.956, 6.962, 20.861], [5.052, 8.766, 16.227], [6.701, 5.992, 13.822], [0.394, 10.465, 16.581], [2.983, 3.513, 17.749], [7.942, 2.43, 14.682], [1.719, 7.179, 13.86], [8.324, 0.213, 17.163], [2.342, 0.875, 13.284]]}, "structure_after_r2SCAN": {"cell_angstrom": [10.5, 10.5, 30.0], "elements": "O O Si Si O O O O O Si O O O Si Si Si O O Si O Si O O Si O Si O Si O O O O O O O Si Si O Si O Si Si Si O O O Si Si O Si O O O O Si O O Si O O O O O O Si O O O O O Si O Hf O O O O Hf Hf Hf O O O O O Hf O Hf O Hf O O O O Hf Hf O O Hf O O O Hf Hf Hf O O O O Hf O O Hf O O Hf Hf O O O O O O O O Hf O Hf O O O O Hf O O O Hf Hf O Hf O O Hf O O O O O Ba O O Ba O O Th O Th Th Ba Ba O O O Th", "tags": "01011100010100111110101100111011011000000010000101000001101110110101001122121222111121212111222212121112122211222112112212211112111212212221121211111111111111111111", "positions_angstrom": [[4.548, 9.423, 6.502], [9.885, 3.561, 9.56], [1.286, 8.733, 9.111], [0.446, 2.373, 9.976], [7.648, 7.718, 13.159], [3.577, 1.271, 11.125], [8.358, 1.677, 8.672], [8.595, 7.397, 7.965], [8.01, 4.345, 7.777], [5.453, 6.84, 10.025], [7.079, 8.586, 6.012], [10.103, 1.298, 10.874], [4.397, 6.359, 8.889], [4.321, 5.8, 7.392], [4.684, 8.526, 12.432], [5.19, 0.914, 15.082], [8.768, 9.605, 9.603], [4.244, 3.773, 10.487], [5.292, 4.334, 11.547], [0.946, 1.65, 8.654], [8.225, 8.057, 9.399], [2.76, 8.645, 8.423], [6.336, 1.239, 10.095], [0.788, 7.957, 14.08], [8.089, 6.135, 5.786], [7.242, 4.876, 6.433], [5.857, 9.624, 12.256], [3.389, 2.445, 10.095], [6.422, 3.357, 12.107], [6.336, 0.711, 5.53], [4.567, 7.535, 11.153], [6.12, 5.547, 10.79], [6.229, 2.314, 7.569], [4.874, 7.569, 13.799], [2.54, 4.292, 14.913], [0.662, 1.818, 7.043], [0.393, 9.435, 6.436], [3.767, 2.085, 8.504], [6.037, 2.273, 5.972], [2.039, 2.406, 6.467], [8.977, 3.139, 8.241], [6.831, 1.205, 8.57], [9.897, 10.184, 10.655], [0.237, 0.528, 6.137], [6.647, 10.227, 7.949], [4.456, 2.57, 5.831], [3.451, 2.866, 7.086], [8.87, 8.122, 12.26], [1.895, 8.942, 5.994], [1.452, 3.128, 14.549], [9.952, 2.892, 6.958], [6.951, 3.549, 5.46], [3.434, 4.455, 7.369], [9.718, 8.455, 5.843], [8.378, 7.651, 6.378], [1.84, 3.078, 10.377], [8.888, 4.448, 12.962], [3.227, 8.516, 6.849], [10.803, 7.635, 15.562], [6.561, -0.015, 15.004], [3.269, 9.218, 12.51], [3.613, 6.975, 6.522], [9.119, 9.742, 12.052], [6.605, 7.832, 9.479], [6.135, 9.835, 6.452], [8.752, 7.361, 10.8], [0.512, 7.299, 9.288], [4.66, 5.003, 12.924], [0.296, 9.447, 8.049], [5.799, 5.492, 6.826], [8.993, 3.555, 14.329], [0.926, 9.64, 10.469], [2.093, 9.962, 22.733], [5.928, 8.216, 22.254], [9.055, 2.592, 17.094], [0.724, 9.965, 24.206], [6.83, 6.762, 15.635], [9.93, 1.211, 23.834], [2.092, 6.462, 22.732], [9.93, 8.21, 23.836], [9.616, 4.946, 19.158], [7.257, 9.874, 20.578], [1.908, 9.844, 20.655], [1.902, 1.803, 15.366], [5.973, 6.465, 24.212], [5.881, 4.643, 19.937], [8.784, 9.961, 24.262], [6.044, 1.328, 20.129], [3.205, 1.212, 22.45], [10.948, 8.283, 20.109], [10.176, 2.647, 19.899], [3.86, 6.44, 16.193], [0.725, 6.464, 24.207], [8.784, 2.962, 24.26], [4.677, 8.21, 23.837], [7.341, 6.462, 22.738], [9.266, 7.952, 19.137], [0.677, 4.717, 22.249], [1.014, 1.253, 20.127], [8.453, 1.212, 22.45], [3.981, -0.12, 15.267], [1.497, 2.69, 13.002], [8.55, 3.233, 18.893], [2.092, 2.962, 22.733], [5.87, 8.228, 20.116], [8.784, 6.461, 24.263], [5.973, 9.964, 24.211], [8.453, 4.713, 22.449], [4.819, -0.242, 19.879], [3.181, 9.646, 18.992], [8.455, 8.211, 22.45], [5.973, 2.964, 24.212], [4.677, 4.711, 23.838], [1.607, 8.239, 18.507], [6.735, 6.478, 20.566], [4.678, 1.21, 23.839], [7.73, 1.39, 16.31], [1.811, 5.116, 18.281], [0.678, 8.216, 22.25], [5.927, 4.716, 22.255], [3.979, 7.791, 19.737], [0.724, 2.963, 24.205], [3.532, 2.962, 24.26], [6.626, 8.559, 18.242], [4.935, 1.605, 13.635], [8.331, 9.712, 18.76], [7.331, 1.212, 18.538], [7.342, 9.961, 22.739], [10.125, -0.182, 19.542], [7.304, 2.979, 20.629], [4.888, 2.792, 19.658], [3.532, 9.961, 24.261], [3.114, 6.664, 18.147], [0.677, 1.216, 22.248], [3.206, 8.212, 22.446], [2.047, 2.997, 20.596], [9.929, 4.712, 23.835], [7.341, 2.962, 22.738], [5.926, 1.217, 22.254], [0.851, 4.62, 19.998], [10.486, 3.694, 14.953], [3.532, 6.461, 24.26], [3.448, 5.944, 14.332], [3.205, 4.712, 22.448], [7.065, 4.482, 18.421], [5.655, 1.938, 16.26], [7.961, 4.4, 15.269], [3.806, 8.724, 17.349], [9.086, 6.23, 17.01], [2.217, 0.877, 18.507], [4.457, 5.398, 18.821], [0.539, 5.653, 11.11], [1.083, 9.549, 13.963], [10.223, 7.518, 12.884], [6.757, 1.115, 12.266], [1.447, 6.501, 20.59], [5.55, 8.445, 16.005], [7.017, 5.672, 13.719], [0.765, 10.164, 16.471], [3.451, 3.104, 17.466], [8.38, 2.015, 14.332], [1.982, 6.923, 13.576], [8.642, -0.322, 16.821], [2.631, 0.654, 13.186]]}, "run_times": ["melt and quench of 2 cells with the learned potential PET-MAD, 64 runs (164 atoms): 2,105 to 6,146 s each on 4 vCPUs (AMD EPYC, Intel Xeon).", "r²SCAN relaxation, 128 runs (164 atoms): 163 to 2,644 s each on 16 vCPUs (AMD EPYC, Intel Xeon).", "HSE06 single point, 4 runs (164 atoms): 470 to 730 s each on 16 vCPUs (AMD EPYC, Intel Xeon)."]}